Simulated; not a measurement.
{"step": "Si–Si + HF → Si–F + H–Si", "site": "one of the stack's own Si–Si bonds", "place": "1.6 Å into the Si₀.₅Ge₀.₅ from interface 1, strained Si₀.₅Ge₀.₅(001) under SiO₂", "stack": "SiO₂ on strained Si₀.₅Ge₀.₅(001)", "series": ["the reactions of one bond (at Si89–Si104, one of the stack's own Si–Si bonds) in a stack of SiO₂ on strained Si₀.₅Ge₀.₅(001), by the reagent"], "model": "The clean cell has 208 atoms and is 10.9 × 10.9 Å in the plane. It repeats 18 Å of Si₀.₅Ge₀.₅ and 12 Å of amorphous SiO₂, with no vacuum. In the plane the Si₀.₅Ge₀.₅ has r²SCAN's lattice constant of Si (a = 5.444 Å). The alloy is ordered, but its atoms that bond to the film's anions are all Si, and so are those that bear H. Its band edges are those of a 16-atom cell, which in r²SCAN lay within 0.06 eV (about 10% of the gap) of the mean of six random 64-atom ones. The film is one small, fully bonded network of about 2.2 g/cm³, which stands in for the glass. The channel's atoms with one, two and three bonds to O number 2, 5 and 2 at interface 1, and 2, 5 and 0 at interface 2. The cell has the bonds of a model of SiO₂ on Si(001). That is one of 48 networks that were annealed by switching bonds under a model of springs, with six H atoms on chosen sorts of site. The learned potential PET-MAD relaxed the lowest, and r²SCAN chose among eight for a low energy, a clean gap, a small field in the channel and a usual density. The cell was aged until 47 anneals and pushes with PET-MAD proposed nothing that r²SCAN put 0.01 eV lower. r²SCAN then relaxed its atoms and its period. A real interface has many local structures, and this is only one. The disorder of so small a cell leaves a built-in field of about 0.5 V/nm in the film, in HSE06, which shifts its levels with depth.", "method": "Plane-wave PAW DFT in our DFT code, with waves that fade out about a cutoff of 510 eV and end at 561, the one k-point (¼, ¼, ¼) and 0.01 eV of Gaussian smearing. A model of springs sketched routes for this step, with its possible partners and the sides from which they meet. PET-MAD and another learned potential followed those, and proposed 3 routes. The meta-GGA r²SCAN took a single point at each one's top, and relaxed the ends of each, with all atoms free in a fixed lattice. It ran a climbing-image nudged elastic band of five inner images on 3 of them, and the one with about the lowest top is given, with a preference for the named bonds and for low ends. The screened hybrid HSE06 then relaxed that route's ends and band again. The values in the double range-separated hybrid HISS are single points on HSE06's structures. The values in r²SCAN+rVV10 and the GGA RPBE are single points on r²SCAN's structures. The periodic images of each stage's fitted dipole are removed by this study's own model of layered dielectrics. Every functional's start, top and end were solved with a search for lower electronic states. This is one step at one site of one model, and another mechanism can be lower. The energies have no vibrations, tunnelling or temperature.", "known_errors": "Against 10 measured activation energies of H₂'s reaction with dangling bonds and of the H's loss, with zero-point terms, HSE06 was 0.35 eV off on average (16% of their size). That missed our marks, but beat predicting no change between like cases. The others' mean misses were: HISS 0.36 eV (17%), r²SCAN 0.39 eV (18%). At the Si and Ge of a channel, its barriers counted from H₂ in the gas were on average 0.33 eV too low (21%), and its energies to free an H atom 0.48 eV too high (18%). Some of the measured barriers count from H₂ dissolved in the oxide, which could move that first error by 0.1 eV (6%) either way. Those are all in Si, SiGe, SiC or SiO₂, and no other material's, passivant's or step's energy was checked. In 162 cases drawn at random, a wider search from another seed found a top over 0.1 eV lower in r²SCAN for 11, by up to 1.05 eV (65% of its barrier). In 124 cases, VASP's r²SCAN barrier on the same structures differed by 0.01 eV on average (0.9%).", "notes": ["In r²SCAN another route's end, with the products placed otherwise, lies 0.28 eV under this one's, so the barrier from there is that much higher."], "conventions": "The reaction energy is the end's less the start's. Each is this route's own local minimum, with the reactants or the products side by side, and their lowest form can lie well under it. Atoms keep their numbers in the clean stack, but for added ones and the site's own H, which follow those, and z runs across the layers. Each near atom is given in one periodic image, so a bond may cross the cell's edge. An IAO charge is an atom's charge in our DFT code's intrinsic atomic orbitals.", "bonds_in_HSE06": {"broken": ["Si89–Si104", "F209–H210"], "formed": ["Si89–F209", "Si104–H210"]}, "barrier_eV": {"HSE06": 2.06, "HISS": 2.21, "r²SCAN": 1.89, "r²SCAN+rVV10": 1.88, "RPBE": 1.85}, "reverse_barrier_eV": {"HSE06": 1.72, "HISS": 1.88, "r²SCAN": 1.68, "r²SCAN+rVV10": 1.68, "RPBE": 1.4}, "reaction_energy_eV": {"HSE06": 0.34, "HISS": 0.32, "r²SCAN": 0.21, "r²SCAN+rVV10": 0.2, "RPBE": 0.45}, "eV over the neutral site alone and HF in the gas": {"start": {"HSE06": -0.16, "HISS": -0.21, "r²SCAN": -0.35, "r²SCAN+rVV10": -0.5, "RPBE": 0.14}, "top": {"HSE06": 1.9, "HISS": 2.0, "r²SCAN": 1.54, "r²SCAN+rVV10": 1.38, "RPBE": 1.99}, "end": {"HSE06": 0.18, "HISS": 0.11, "r²SCAN": -0.13, "r²SCAN+rVV10": -0.3, "RPBE": 0.6}}, "agreement_of_the_functionals": {"spread_of_the_barrier": "0.36 eV, or 17% of HSE06's barrier", "all_give_the_reaction_energy_one_sign": true}, "paths": {"HSE06": {"distance_along_it_angstrom": [0.0, 1.38, 2.95, 4.2, 5.63, 7.02, 8.93], "uncorrected_energy_eV": [0.0, 0.22, 0.4, 0.84, 2.06, 1.64, 0.34], "lengths_angstrom": {"Si89–Si104": [2.33, 2.33, 2.34, 2.38, 2.65, 3.01, 3.1], "Si89–F209": [5.29, 4.36, 3.55, 3.2, 2.68, 2.29, 1.65], "Si104–H210": [4.88, 4.07, 3.09, 2.39, 1.7, 1.53, 1.47], "F209–H210": [0.94, 0.93, 0.93, 0.93, 1.41, 2.13, 2.21]}}, "r²SCAN": {"distance_along_it_angstrom": [0.0, 1.95, 3.61, 5.47, 6.62, 8.18, 9.51], "uncorrected_energy_eV": [0.0, 0.3, 0.62, 1.89, 1.35, 0.7, 0.21], "lengths_angstrom": {"Si89–Si104": [2.33, 2.33, 2.36, 2.67, 3.11, 2.91, 3.12], "Si89–F209": [5.33, 4.13, 3.44, 2.69, 2.78, 1.73, 1.66], "Si104–H210": [4.88, 3.68, 2.66, 1.67, 1.57, 1.5, 1.47], "F209–H210": [0.95, 0.93, 0.93, 1.45, 2.18, 2.03, 2.21]}}}, "hydrogen's_vibrations_in_r²SCAN": {"moving_atoms_with_all_others_held": ["H210"], "harmonic_modes_per_cm": {"start": [613, 756, 3407], "top": ["443i", 815, 1674], "end": [709, 1126, 2241]}, "zero_point_energy_to_add_eV": {"barrier": {"H": -0.142, "D": -0.1}, "reverse_barrier": {"H": -0.098, "D": -0.07}, "reaction_energy": {"H": -0.043, "D": -0.031}}}, "rates": {"about": "Estimates as (kT/h) exp(−barrier/kT), with any zero-point term above, and with no entropy or tunnelling. They are for atoms that already lie as at that end, so the supply of a reactant isn't in them. A barrier under 0.15 eV has none, nor has a path with no top between its ends, or an end that is held or that lies over a dip. The isotope ratio is from the harmonic partition functions of the modes above. An error of 0.1 eV is a factor of 18 at 125 °C, and of 6 at 400 °C.", "forward at 125 °C": {"log10_per_second": {"HSE06": -11.4, "HISS": -13.3, "r²SCAN": -9.2, "r²SCAN+rVV10": -9.1, "RPBE": -8.7}, "spread_in_decades": 4.6, "rate_over_that_with_D_for_every_moving_H": 3.8}, "forward at 400 °C": {"log10_per_second": {"HSE06": -1.2, "HISS": -2.3, "r²SCAN": 0.1, "r²SCAN+rVV10": 0.1, "RPBE": 0.4}, "spread_in_decades": 2.7, "rate_over_that_with_D_for_every_moving_H": 2.4}, "reverse at 125 °C": {"log10_per_second": {"HSE06": -7.6, "HISS": -9.6, "r²SCAN": -7.1, "r²SCAN+rVV10": -7.1, "RPBE": -3.6}, "spread_in_decades": 6.0, "rate_over_that_with_D_for_every_moving_H": 2.4}, "reverse at 400 °C": {"log10_per_second": {"HSE06": 1.0, "HISS": -0.2, "r²SCAN": 1.3, "r²SCAN+rVV10": 1.3, "RPBE": 3.4}, "spread_in_decades": 3.6, "rate_over_that_with_D_for_every_moving_H": 1.8}}, "electrons_in_HSE06": {"gap of Si₀.₅Ge₀.₅, eV": 0.74, "start": {"iao_charges": {"F209": -0.52, "H210": 0.47, "Si89": 0.49, "Si104": 1.02}}, "top": {"iao_charges": {"F209": -0.64, "H210": 0.09, "Si89": 0.68, "Si104": 1.15}}, "end": {"iao_charges": {"F209": -0.53, "H210": -0.2, "Si89": 1.04, "Si104": 1.19}}}, "ends_in_HSE06": {"start": [{"atom": "F209", "bonds_angstrom": {"H210": 0.942}}, {"atom": "H210", "bonds_angstrom": {"F209": 0.942}}, {"atom": "Si89", "bonds_angstrom": {"O107": 1.635, "Si83": 2.308, "Si104": 2.33, "Ge86": 2.369}, "bond_angles_degrees": [103.0, 103.1, 104.9, 110.5, 112.1, 121.8]}, {"atom": "Si104", "bonds_angstrom": {"O196": 1.642, "O144": 1.651, "Si96": 2.304, "Si89": 2.33}, "bond_angles_degrees": [104.7, 107.0, 107.5, 107.7, 110.3, 119.4]}], "end": [{"atom": "F209", "bonds_angstrom": {"Si89": 1.654}}, {"atom": "H210", "bonds_angstrom": {"Si104": 1.472}}, {"atom": "Si89", "bonds_angstrom": {"O107": 1.611, "F209": 1.654, "Si83": 2.256, "Ge86": 2.39}, "bond_angles_degrees": [89.6, 103.2, 104.8, 114.0, 115.9, 129.2]}, {"atom": "Si104", "bonds_angstrom": {"H210": 1.472, "O196": 1.636, "O144": 1.642, "Si96": 2.335}, "bond_angles_degrees": [94.5, 106.7, 108.0, 111.1, 113.0, 122.8]}]}, "near_atoms_in_HSE06_angstrom": {"start": {"H210": [2.01, 0.36, 3.47], "F209": [2.7, -0.17, 3.11], "Si104": [-1.59, -0.13, 0.22], "Si89": [-0.08, 0.85, -1.27], "O196": [-1.02, -0.92, 1.54], "O107": [0.93, 1.9, -0.53], "O144": [-2.59, 1.06, 0.77], "O197": [0.21, 2.27, 1.94], "Si83": [1.34, -0.42, -2.57], "Si92": [2.69, -1.71, -1.16], "Si97": [0.67, 3.04, 0.59], "Si131": [-0.39, -2.21, 2.3], "Si96": [-2.76, -1.64, -1.05], "O190": [0.97, -2.69, 1.58], "H106": [2.96, 0.77, 0.77], "Si99": [1.71, -3.29, 0.26], "Ge86": [-1.4, 2.26, -2.64], "Ge88": [-1.37, -3.09, -2.37], "Si138": [-0.1, 2.29, 3.52], "O204": [-0.01, -1.73, 3.79], "O192": [0.57, 0.9, 4.1], "Si101": [-3.69, 2.19, 0.28], "Ge75": [-0.05, -1.75, -3.91], "Si94": [-2.64, 3.68, -1.18], "Si134": [-0.13, -0.45, 4.75], "Si102": [-0.94, 4.64, 0.09], "Ge103": [-4.1, -2.67, 0.66], "Si105": [5.19, -1.29, 1.79], "O200": [4.67, -2.33, 2.94], "O183": [2.95, -2.6, 4.91], "O172": [4.5, 1.82, 4.23], "Si117": [4.47, -2.18, 4.55], "O206": [4.88, -0.67, 4.98]}, "top, those over 0.1 Å from the start": {"H210": [0.0, 0.0, 0.0], "F209": [1.23, -0.49, 0.46], "Si104": [-1.65, -0.22, 0.34], "Si89": [-0.03, 0.95, -1.41], "O196": [-1.19, -1.06, 1.65], "O107": [0.86, 2.07, -0.67], "Si92": [2.58, -1.57, -0.95], "Si131": [-0.41, -2.29, 2.39], "O190": [0.92, -2.85, 1.68], "H106": [3.22, 0.92, 1.02], "Ge86": [-1.51, 2.31, -2.63]}, "end, those over 0.1 Å from the start": {"H210": [-1.09, 1.15, 0.22], "F209": [0.01, -0.59, -0.57], "Si104": [-1.94, 0.01, 0.59], "Si89": [0.24, 0.77, -1.48], "O196": [-1.31, -0.88, 1.82], "O107": [1.01, 1.79, -0.51], "O144": [-3.19, 0.94, 1.12], "O197": [0.3, 2.24, 1.98], "Si83": [1.6, -0.4, -2.85], "Si92": [2.69, -1.73, -1.27], "Si131": [-0.47, -2.17, 2.35], "Si96": [-2.77, -1.51, -0.97], "O190": [0.84, -2.5, 1.46], "H106": [2.85, 0.6, 0.88], "Si99": [1.59, -3.21, 0.2], "Ge86": [-1.38, 2.15, -2.56], "Ge88": [-1.38, -3.0, -2.31], "Si101": [-3.95, 2.17, 0.36], "Si94": [-2.64, 3.53, -1.08]}}, "other_routes_in_r²SCAN": ["Its top lies 0.00 eV over the given one's, and in it Si89–H210 also forms, Si92–F209 also forms and Si89–F209 doesn't change as named.", "Its top lies 0.06 eV over the given one's."], "run_times": ["r²SCAN relaxation in our DFT code (208 atoms): 57 s on 16 vCPUs (AMD EPYC).", "r²SCAN single point with a search for lower states in our DFT code, 4 runs (208 to 210 atoms): 113 to 196 s each on 16 vCPUs (AMD EPYC, Intel Xeon).", "sketches of the reaction's routes from a model of springs: 3 s on 2 vCPUs (Intel Xeon).", "searches for saddles and their ends with a learned potential, and not DFT (210 atoms): 37 s on one shared H100.", "r²SCAN single point in our DFT code, 3 runs (210 atoms): 31 to 55 s each on 16 vCPUs (AMD EPYC 9R45, Intel Xeon).", "r²SCAN relaxation of a reaction's end in our DFT code, 6 runs (210 atoms): 66 to 128 s each on 16 vCPUs (AMD EPYC, Intel Xeon).", "search of the reaction's routes with the learned potential PET-MAD (210 atoms): 506 s on 16 vCPUs (Intel Xeon).", "r²SCAN elastic band in our DFT code, 3 runs (210 atoms): 1,367 to 2,260 s each on 16 vCPUs (Intel Xeon).", "HSE06 relaxation in our DFT code (208 atoms): 292 s on 16 vCPUs (AMD EPYC).", "HSE06 single point with a search for lower states in our DFT code (208 atoms): 31 s on one H200.", "HSE06 relaxation of a reaction's end in our DFT code, 2 runs (210 atoms): 379 to 519 s each on 16 vCPUs (Intel Xeon).", "HSE06 elastic band in our DFT code (210 atoms): 2,332 s on 32 vCPUs (AMD EPYC).", "HSE06 single point with a search for lower states in our DFT code, 3 runs (210 atoms): 671 to 910 s each on 32 vCPUs (AMD EPYC, AMD EPYC 9755, Intel Xeon).", "HISS single point with a search for lower states in our DFT code, 3 runs (210 atoms): 627 to 983 s each on 32 vCPUs (AMD EPYC, AMD EPYC 9755).", "HISS single point with a search for lower states in our DFT code (208 atoms): 64 s on one H100.", "RPBE single point with a search for lower states in our DFT code, 4 runs (208 to 210 atoms): 84 to 286 s each on 16 vCPUs (AMD EPYC, Intel Xeon).", "r²SCAN+rVV10 single point with a search for lower states in our DFT code, 4 runs (208 to 210 atoms): 91 to 132 s each on 16 vCPUs (AMD EPYC, Intel Xeon).", "r²SCAN displacements of hydrogen in our DFT code, 3 runs (210 atoms): 262 to 362 s each on 16 vCPUs (AMD EPYC 9755, Intel Xeon)."]}